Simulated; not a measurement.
{"property": "core-level binding energies and their shifts (XPS)", "surface": "fluorinated monoclinic HfO₂(-111), with 18.3 F per nm²", "species": "WF6 (tungsten hexafluoride), adsorbed whole. 1 of its F is bonded to 1 Hf of the surface. Within the slab 1 Hf–F bond opened.", "structure_from": "r²SCAN+rVV10 in our DFT code relaxed it, after a search with a learned potential. It's the lowest structure found in which the adsorbate stays whole, and its reactions, which may lead lower, weren't searched for. In that functional it lies at -0.52 eV from the clean slab and the free adsorbate.", "series": ["Core levels after adsorption of compounds of W on fluorinated monoclinic HfO₂(-111), with 18.3 F per nm², changing the ligands", "Core levels after adsorption of the compounds MF6 on fluorinated monoclinic HfO₂(-111), with 18.3 F per nm², changing the central atom M", "Core levels after adsorption of WF6 on fluorinated crystalline oxides, changing the oxide", "Core levels after adsorption of WF6 on monoclinic HfO₂(-111), changing how the surface is ended"], "slab": "The slab was cut from the bulk crystal, with 3 trilayers, of which the lowest is held. Some of the top layer's O were each exchanged for two F, at places that were sought with the learned potential PET-MAD and ranked in r²SCAN+rVV10. That layer is an oxyfluoride, with about a quarter of the F below the surface. Its back has the same ending, which is held too. Here its cell has 54 F, 36 Hf, 48 O and W in all, on 1.31 nm², which makes 0.76 of the added species per nm². The clean face is metastable, as a rearranged form of a slab of 132 atoms lies about 2.0 eV lower in r²SCAN+rVV10.", "definition": "A binding energy is the energy that takes one electron out of that atom's core shell, with the other electrons relaxed and the nuclei held, as in the main line of an X-ray photoelectron spectrum (XPS). It counts from the clean face's vacuum level, with the substrate's own lines held where they are on the clean face, as spectra are aligned in practice. A measured spectrum counts from the sample's Fermi level, and so lies several eV lower, so it's the distances between the lines here, the substrate's included, that compare with one. A shift is this line less the other, so that a positive one is a higher binding energy. Its initial-state part is the change in the depth of the shell's Kohn–Sham level without a hole, and its final-state part is the rest, which is negative where the hole is better screened. Satellites, multiplets and vibrations are left out.", "method": "Plane-wave PAW DFT in VASP 6.6.1, in r²SCAN, HSE06 and PBEsol, all on that one structure, with a cutoff of 450 eV, real-space projectors, Gaussian smearing of 0.05 eV, the Γ point, and the Coulomb kernel cut off across the vacuum. The PAW files are F, Hf_sv_GW, O and W_sv_GW. Each energy is the difference of two self-consistent total energies, with and without the hole (ΔSCF). The hole is spherical and has no spin, and the rest of the core is frozen. The runs have no spin. The electron leaves the slab. Our own classical correction turns the thin slab, with a hole in every cell, into a thick solid with one hole. It treats the hole as a charge in a layered dielectric (after Komsa and Pasquarello, Phys. Rev. Lett. 110, 095505, 2013), whose permittivity is the slab's own answer to a field in r²SCAN. With a hole the bands' fillings are held, with few or no empty bands, so VASP's warnings of too few bands and of their order are expected. The energy is minimised until a step gains under 3 meV, or for at most 16 steps (twice, if those still gain over 30), in PBEsol from the ground state's orbitals, and then in each other functional from the last one's. That aims at the state which grows out of the ground state, though where the hole pulls an empty level down, electrons can drift into it. Charges are Bader's, from critic2, and count the hole's own. They're only a rough guide to a shift, since a hole makes its atom's basin swell, and the border between two atoms of one element moves easily. So a species' gain of Bader electrons overstates what the hole draws from the slab, most of all where its atom is bonded to the surface. A bond here is a distance within about 0.4 Å of the sum of two covalent radii.", "scale": "The calculation gives only differences, so each functional is made to match one measured line of each element, which no shift depends on: W 4f7/2 at 31.4 eV from the Fermi level in tungsten (as given by the X-Ray Data Booklet), with HSE06 made to match r²SCAN on a smaller cell of it; F 1s at 694.31 eV in HF gas (as given by Beach, 1985); Hf 4f7/2 at 14.2 eV from the Fermi level in hafnium (as given by the X-Ray Data Booklet), with HSE06 made to match r²SCAN on HfCl4 gas instead; O 1s at 539.9 eV in H2O gas (as given by Ozaki et al., 2016). ", "known_errors": "Our lab check was on OH, water and small molecules on oxides, half of them on TiO₂. r²SCAN missed 14 measured shifts between two lines of one element in one sample by 0.30 eV on average, or 11% of their mean size (HSE06 by 0.31 eV and PBEsol by 0.29 eV), and by 1.1 at most, and had the right sign in 14 of the 14 of 0.2 eV or more. It missed 4 distances between lines of unlike elements by 0.34 eV on average, or 0.16% (HSE06 by 0.26 eV and PBEsol by 0.53 eV), and by 0.5 at most. That met our own marks. It had no case like this one, with such a species on this sort of substrate, so these values' errors may be larger. A transition metal's own line in a compound is less sure: r²SCAN missed 6 measured shifts of Ti, Cr, Fe and Co between gases by 0.45 eV on average, or 18% (HSE06 by 0.30 eV). The scale of W and Hf is set in a metallic crystal, and carries over to other materials less well. On such scales r²SCAN's binding energies of gases were off from measurements by -0.1 to +0.1 eV for Sn, -1.2 to -0.3 eV for Ti, -1.1 to -0.3 eV for Cr, +0.3 to +0.4 eV for Fe and +0.2 to +0.9 eV for Co (at most 0.3%), and no other element was tested. A distance between such a line and another element's has that error too, and shifts between like compounds should be surer. On the molecules by which we chose the PAW files, r²SCAN's shifts differed on average from those of all-electron PySCF, whose whole core relaxes, by 0.07 eV for W (1%; 4 molecules; 0.03 eV in the final-state part alone), 0.03 eV for F (3%; 8 molecules; 0.01 eV in the final-state part alone), 0.04 eV for Hf (2%; 3 molecules; 0.25 eV in the final-state part alone) and 0.03 eV for O (2%; 8 molecules; 0.05 eV in the final-state part alone). In tests on a few insulators and semiconductors, a line moved by 0.03 eV on average and 0.16 at most with the holes twice as far apart, at the same coverage (21 holes, in PBEsol); by 0.03 eV on average and 0.10 at most with a thicker slab (9 holes, in PBEsol); by 0.01 eV on average and 0.08 at most with a finer k-mesh (15 holes, in PBEsol); by 0.03 eV on average and 0.13 at most with a cutoff of 600 eV and exact projectors (9 holes, in r²SCAN). Between our thin slabs of one compound, the distance of the substrate's own lines from each other varies by up to about 0.4 eV (0.7 in SrTiO₃). No shift of a surface species from a free molecule was checked against measurements, and such a one also has the error of the face's vacuum level. The lines are for this coverage, and include the field of the species in the other cells. In three PBEsol tests outside metals, a quarter of the coverage moved a line by 0.14 to 0.37 eV, or 14 to 27% of the species' change to the vacuum level. A line also depends on its structure: bonds 0.02 Å shorter moved one molecule's Hf 4f by 0.22 eV.", "substrate": {"about": "Its own lines are of a hole on one atom near the clean slab's middle, which is only 5 Å under its outermost atoms, moved by their initial-state shifts to the mean of that element's atoms there.", "binding_energy_eV": {"Hf 4f7/2": {"r²SCAN": 23.8, "HSE06": 23.9, "PBEsol": 23.3}, "O 1s": {"r²SCAN": 537.84, "HSE06": 537.95, "PBEsol": 537.83}}, "standard_deviation_of_those_atoms'_levels_in_r²SCAN_eV": {"Hf": 0.08, "O": 0.21}, "electronic_permittivity_in_the_slab's_middle_in_r²SCAN": 4.4, "change_of_the_vacuum_level_from_the_clean_face's_in_r²SCAN_eV": -0.53}, "lines": [{"line": "W 4f7/2", "atom": "W1", "which_is": "W in WF6, bonded to 6 F", "atoms_like_it_with_itself": 1, "bond_lengths_ang": {"F": [1.82, 1.83, 1.83, 1.83, 1.83, 1.91]}, "height_over_the_clean_face's_outermost_heavy_atom_ang": 1.9, "rerun": "So r²SCAN and HSE06 were run again from r²SCAN's own ground state, which stops sooner, with less of that transfer, and those are the values here. Where a transfer is real, the first value may be the better one. PBEsol's correction for the images takes the new dipole too. At first r²SCAN gave 45.50 eV.", "doubt": "Its energy was slow to settle, probably as electrons drifted into a level that the hole pulls down. So every functional's value may include some or all of that transfer, and a measured line may be split, or lie higher. The functionals differ by over 1 eV, which is far more than usual.", "binding_energy_eV": {"r²SCAN": 45.76, "HSE06": 46.37, "PBEsol": 44.96}, "shifts": [{"from": "free WF6's W bonded to 6 F", "eV": {"r²SCAN": -0.11, "HSE06": -0.08, "PBEsol": -0.22}, "initial-state_part_in_r²SCAN_eV": 1.05, "final-state_part_in_r²SCAN_eV": -1.16}], "in_r²SCAN": {"bader_charge_without_and_with_the_hole_e": [3.43, 3.31], "species'_gain_of_bader_electrons_with_the_hole": 0.17, "correction_for_the_hole's_images_already_included_eV": 2.89}}, {"line": "F 1s", "atom": "F2", "which_is": "F in WF6, bonded to W, and to Hf of the surface", "atoms_like_it_with_itself": 1, "bond_lengths_ang": {"W": [1.91], "surface Hf": [2.4]}, "height_over_the_clean_face's_outermost_heavy_atom_ang": 0.1, "binding_energy_eV": {"r²SCAN": 693.43, "HSE06": 693.48, "PBEsol": 693.26}, "shifts": [{"from": "free WF6's F bonded to W", "eV": {"r²SCAN": 0.03, "HSE06": 0.03, "PBEsol": -0.08}, "initial-state_part_in_r²SCAN_eV": 1.13, "final-state_part_in_r²SCAN_eV": -1.1}], "in_r²SCAN": {"bader_charge_without_and_with_the_hole_e": [-0.67, 0.01], "species'_gain_of_bader_electrons_with_the_hole": 0.08, "correction_for_the_hole's_images_already_included_eV": 2.76}}, {"line": "F 1s", "atom": "F3", "which_is": "F in WF6, bonded to W", "atoms_like_it_with_itself": 4, "bond_lengths_ang": {"W": [1.83]}, "height_over_the_clean_face's_outermost_heavy_atom_ang": 1.5, "binding_energy_eV": {"r²SCAN": 693.27, "HSE06": 693.36, "PBEsol": 693.15}, "shifts": [{"from": "free WF6's F bonded to W", "eV": {"r²SCAN": -0.12, "HSE06": -0.1, "PBEsol": -0.19}, "initial-state_part_in_r²SCAN_eV": 0.98, "final-state_part_in_r²SCAN_eV": -1.1}], "in_r²SCAN": {"bader_charge_without_and_with_the_hole_e": [-0.55, 0.07], "species'_gain_of_bader_electrons_with_the_hole": 0.05, "range_of_the_like_atoms'_initial-state_shifts_from_this_one_eV": [-0.02, 0.05], "correction_for_the_hole's_images_already_included_eV": 2.91}}, {"line": "F 1s", "atom": "F4", "which_is": "F in WF6, bonded to W", "atoms_like_it_with_itself": 1, "bond_lengths_ang": {"W": [1.82]}, "height_over_the_clean_face's_outermost_heavy_atom_ang": 3.7, "doubt": "Its energy was slow to settle, probably as electrons drifted into a level that the hole pulls down. So every functional's value may include some or all of that transfer, and a measured line may be split, or lie higher. ", "binding_energy_eV": {"r²SCAN": 693.83, "HSE06": 693.95, "PBEsol": 693.71}, "shifts": [{"from": "free WF6's F bonded to W", "eV": {"r²SCAN": 0.44, "HSE06": 0.5, "PBEsol": 0.36}, "initial-state_part_in_r²SCAN_eV": 1.42, "final-state_part_in_r²SCAN_eV": -0.98}], "in_r²SCAN": {"bader_charge_without_and_with_the_hole_e": [-0.55, 0.08], "species'_gain_of_bader_electrons_with_the_hole": 0.08, "correction_for_the_hole's_images_already_included_eV": 3.07}}, {"line": "Hf 4f7/2", "atom": "Hf5", "which_is": "surface Hf bonded to 3 O and 4 F, and to F of the species", "atoms_like_it_with_itself": 1, "bond_lengths_ang": {"O": [1.96, 2.01, 2.25], "F": [2.04, 2.05, 2.12, 2.37], "species F": [2.4]}, "height_over_the_clean_face's_outermost_heavy_atom_ang": -2.2, "binding_energy_eV": {"r²SCAN": 24.9, "HSE06": 25.03, "PBEsol": 24.33}, "shifts": [{"from": "the substrate's own line", "eV": {"r²SCAN": 1.09, "HSE06": 1.13, "PBEsol": 1.04}, "initial-state_part_in_r²SCAN_eV": 0.82, "final-state_part_in_r²SCAN_eV": 0.27}], "in_r²SCAN": {"bader_charge_without_and_with_the_hole_e": [2.72, 2.92], "correction_for_the_hole's_images_already_included_eV": 2.32}}, {"line": "F 1s", "atom": "F6", "which_is": "surface F bonded to Hf", "atoms_like_it_with_itself": 1, "bond_lengths_ang": {"Hf": [1.92]}, "height_over_the_clean_face's_outermost_heavy_atom_ang": -0.5, "binding_energy_eV": {"r²SCAN": 691.2, "HSE06": 691.2, "PBEsol": 691.1}, "in_r²SCAN": {"bader_charge_without_and_with_the_hole_e": [-0.68, 0.04], "correction_for_the_hole's_images_already_included_eV": 2.44}}, {"line": "Hf 4f7/2", "atom": "Hf7", "which_is": "surface Hf bonded to 4 F and 4 O", "atoms_like_it_with_itself": 1, "bond_lengths_ang": {"F": [1.89, 2.06, 2.2, 2.21], "O": [2.11, 2.15, 2.28, 2.43]}, "height_over_the_clean_face's_outermost_heavy_atom_ang": -2.2, "binding_energy_eV": {"r²SCAN": 24.84, "HSE06": 24.95, "PBEsol": 24.27}, "shifts": [{"from": "the substrate's own line", "eV": {"r²SCAN": 1.03, "HSE06": 1.06, "PBEsol": 0.97}, "initial-state_part_in_r²SCAN_eV": 0.69, "final-state_part_in_r²SCAN_eV": 0.34}], "in_r²SCAN": {"bader_charge_without_and_with_the_hole_e": [2.73, 2.93], "correction_for_the_hole's_images_already_included_eV": 2.32}}], "agreement_of_the_functionals": {"shifts_whose_sign_they_agree_on": 3, "shifts_whose_sign_they_disagree_on": 0, "other_shifts_within_0.1_eV_of_zero_in_one_or_more": 3, "their_mean_span": "0.11 eV, or 23% of the shifts' mean size"}, "clean_face's_top_atoms'_binding_energies_in_r²SCAN_eV": ["F bonded to Hf, 0.0 Å deep: 690.96", "Hf bonded to 5 F and 3 O, 1.8 Å deep: 24.59", "F bonded to 2 Hf, 0.9 Å deep: 692.22", "F bonded to 3 Hf, 1.4 Å deep: 693.89", "Hf bonded to 5 F and 4 O, 2.1 Å deep: 25.17", "Hf bonded to 3 O and 4 F, 2.2 Å deep: 24.73", "Hf bonded to 3 F and 4 O, 2.7 Å deep: 24.60"], "structure": {"about": "In Å, with z along the outward normal. The atoms with lines are numbered, and the rest of the species and the slab's nearest atoms follow.", "cell_ang": [[11.87, 0.0, 0.0], [-4.945, 11.033, 0.0], [0.0, 0.0, 25.0]], "atoms": ["W1 0.00 0.00 0.00", "F2 -0.21 -0.45 -1.84", "F3 1.63 0.69 -0.47", "F4 0.22 0.43 1.75", "Hf5 0.48 -0.70 -4.13", "F6 -4.26 2.82 -2.47", "Hf7 -2.01 1.61 -4.15", "F -0.76 1.62 -0.36", "F -1.65 -0.73 0.28", "F 0.78 -1.63 0.26", "F -2.40 0.68 -2.55", "Hf -5.23 3.01 -4.11", "O 0.04 1.20 -3.90", "O 0.42 -1.12 -6.09", "F 1.94 -1.18 -2.79", "F -0.70 -2.25 -3.48", "F -1.29 3.07 -2.88", "F 2.42 -0.22 -4.84", "O -1.62 -0.37 -4.86", "F -3.20 3.40 -4.64", "F -4.13 1.02 -4.34", "O -2.37 1.60 -6.40", "F 1.53 -2.79 -4.46", "O -0.73 3.41 -5.17", "F -6.43 1.51 -3.38", "O -5.65 4.91 -3.80", "F 2.58 1.83 -3.08", "F 1.14 3.47 -1.91", "F -2.99 5.58 -3.07", "F -4.50 7.19 -1.93", "F -5.11 -0.16 -1.90", "Hf 0.85 3.04 -3.73", "Hf 3.56 -2.07 -4.02", "Hf -2.52 -2.23 -4.67"]}, "run_times": ["the ground state of a slab in VASP, in PBEsol and then r²SCAN and then HSE06, with its answer to a field (139 atoms): 4,507 s on 16 vCPUs (AMD EPYC).", "a core hole of a slab in VASP, in PBEsol and then r²SCAN and then HSE06, 7 runs (139 atoms): 2,812 to 5,016 s each on 16 vCPUs (AMD EPYC, Intel Xeon).", "a core hole of a slab in VASP, in r²SCAN and then HSE06 (139 atoms): 3,538 s on 16 vCPUs (AMD EPYC)."]}